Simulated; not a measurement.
{"formula": "HfCoPtIn", "space_group": "F-43m", "property": "band gap", "method": {"name": "HSE06, without phonons or spin–orbit coupling", "program": "dft", "known_error": "In our tests HSE06 closed several narrow gaps, of up to 0.3 eV, and an optical one of 0.75 eV. A zero can also be false where the real crystal has a lower symmetry."}, "notes": ["The remaining notes are on the crystal's structure and ground state.", "r²SCAN puts the magnetic metals Cr, Fe and Co too low in energy beside many of their compounds, so one that has been made can seem unstable, most of all where that element is among its competing phases.", "r²SCAN can give a metal moments that are too large, or that the real one lacks, and can choose the wrong order."], "caution": "The crystal's structure or ground state is in some doubt; see the notes after the results.", "values": {"band_gap_eV": 0.0}, "structure": {"cell": {"a": 6.448}, "sites": [["Hf", "4a", 0, 0, 0], ["Co", "4c", 0.25, 0.25, 0.25], ["Pt", "4d", 0.75, 0.75, 0.75], ["In", "4b", 0.5, 0.5, 0.5]], "relaxed_in": "r²SCAN", "starting_structure": "a calculated one from the Alexandria database"}, "ground_state": {"method": "r²SCAN", "program": "dft", "energy_above_hull_meV_per_atom": 20, "band_gap_eV": 0.0, "band_gap_with_spin_orbit_eV": 0.0, "magnetic_order": "antiferromagnetic", "kind_of_order_is_decided_in_this_method": false}, "notes_on_the_results": {"notes": ["The valence and conduction bands overlap, by at least 0.37 eV.", "The remaining notes are on the crystal's structure and ground state.", "The magnetic order is undecided, since the lowest states are too close to rank with confidence.", "In its magnetic order, a distortion strains the crystal by up to 1.6%, which is averaged out in the structure that is given."]}, "run_times": {"this_property": ["HSE06 single point with band energies (16 atoms, 75 k-points, bands at 7 k-points, spin-polarised): 1.9 min on 32 vCPUs (AMD EPYC).", "HSE06 single point (16 atoms, 75 k-points, spin-polarised): 95 s on 16 vCPUs (AMD EPYC).", "Together these used 86 vCPU-minutes."]}}